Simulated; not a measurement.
{"formula": "Y(ClO4)3", "space_group": "P6_3/m", "property": "relaxed structure and formation energy", "method": {"name": "r²SCAN", "program": "dft", "known_error": "On oxides and halides in our tests, it missed measured formation enthalpies by 0.07 eV per atom and volumes by 1% on average. Its competing phases and elements may have used any of our builds. Put on one zero, their energies agreed within 0.13 meV per atom in nine of ten, but about one magnetic run in fifty ended in another state."}, "notes": ["A learned potential took the relaxation's first steps, and DFT finished it. No distortion of lower symmetry was looked for, except any that an order of spins or orbitals brings, so the crystal may be unstable against one.", "The hull is built from a list of measured and predicted phases of these elements, in the same method. Most of those were relaxed by a learned potential and then loosely by DFT, which in a few left the potential's cell as it was.", "In our tests the cohesive energies of 22 transition metals missed by 0.4 eV per atom on average, and a compound carries its elements' errors in proportion.", "A label such as O1 counts that element's sites, in the structure's order.", "The formation energy is relative to hcp Y (ferromagnetic in r²SCAN, unlike the real metal; the moments lower that metal by about 40 meV per Y atom), Cl₂ molecules and O₂ molecules.", "The relaxed crystal is itself among the listed phases, one from the Materials Project.", "The gap in r²SCAN is typically 20 to 30% too narrow, by our tests."], "structure": {"cell": {"a": 9.485, "c": 5.561}, "sites": [["Y", "2c", "1/3", "2/3", 0.25], ["Cl", "6h", 0.3936, 0.0941, 0.25], ["O", "6h", 0.0811, 0.3839, 0.25], ["O", "6h", 0.2894, 0.16, 0.25], ["O", "12i", 0.1467, 0.6468, 0.5395]], "relaxed_in": "r²SCAN", "before_relaxation": {"source": "a calculated one from the Materials Cloud three-dimensional crystals database, as copied in the data set Massive Atomic Diversity", "space_group": "P6_3/m", "cell": {"a": 9.518, "c": 5.538}, "sites": [["Y", "2c", "1/3", "2/3", 0.25], ["Cl", "6h", 0.3942, 0.0938, 0.25], ["O", "6h", 0.0821, 0.3863, 0.25], ["O", "6h", 0.288, 0.1584, 0.25], ["O", "12i", 0.1475, 0.6465, 0.5369]]}}, "values": {"formation_energy_eV_per_atom": -0.574, "energy_above_hull_meV_per_atom": 104, "cohesive_energy_eV_per_atom": 3.21, "band_gap_eV": 6.02, "gap_is_direct": true, "least_direct_gap_eV": 6.02, "density_g_per_cm3": 2.97, "volume_Å3_per_atom": 13.54, "magnetic_order": "none", "dimensions_of_bonding": 3, "is_polar": false, "nearest_neighbours_Å": {"Cl–O": 1.41, "Y–O": 2.33}, "neighbours": {"Y": "9 O (6 at 2.33 and 3 at 2.55 Å) [YO₉ tricapped trigonal prism]", "Cl": "4 O (1 at 1.41, 1 at 1.44 and 2 at 1.46 Å)", "O1": "1 Cl at 1.44 Å and 1 Y at 2.55 Å", "O2": "1 Cl at 1.41 Å", "O3": "1 Cl at 1.46 Å and 1 Y at 2.33 Å"}, "lowest_mixture_of_other_formulas": [{"formula": "O2", "space_group": "C2/m", "share_of_atoms": 0.688, "formation_energy_eV_per_atom": -0.028, "structure_is_from": "the Materials Project"}, {"formula": "YOCl", "space_group": "R-3m", "share_of_atoms": 0.188, "formation_energy_eV_per_atom": -3.442, "structure_is_from": "the Materials Project"}, {"formula": "Cl2", "space_group": "Cmce", "share_of_atoms": 0.125, "formation_energy_eV_per_atom": -0.108, "structure_is_from": "the Materials Project"}], "energy_above_that_mixture_meV_per_atom": 104}, "notes_on_the_results": {"notes": ["Through its 9 O, Y shares corners with 9 Cl. Through its 4 O, Cl shares corners with 3 Y.", "Another structure of this formula, one built by analogy in space group R3c, lies 3 meV per atom above the crystal, which counts as a tie, and its volume is about 10% larger.", "No moments survive from a start with parallel spins.", "The band gap is direct, at K. The valence bands are as high at M, to within 0.01 eV."]}, "run_times": {"relaxation_and_ground_state": ["The learned potential PET-MAD, first guess at the structure, which DFT may not use (32 atoms): 15 s on 4 vCPUs (AMD EPYC).", "r²SCAN single point (32 atoms, 36 k-points, spin-polarised): 24 s on 4 vCPUs (AMD EPYC).", "r²SCAN single point (32 atoms, 112 k-points): 10 s on 16 vCPUs (AMD EPYC).", "r²SCAN relaxation (32 atoms, 36 k-points, 7 steps): 11 s on 16 vCPUs (AMD EPYC).", "r²SCAN single point with band energies, 2 runs (32 atoms, 36 k-points): 19 s (bands at 54 k-points) and 22 s (bands at 43 k-points) on 16 vCPUs (AMD EPYC).", "Together these used 19 vCPU-minutes."]}}